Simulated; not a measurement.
{"formula": "K2Au", "space_group": "I4/mcm", "property": "Mössbauer parameters", "of": {"nucleus": "197Au"}, "method": {"name": "r²SCAN", "program": "dft", "known_error": "Those of linear gold(I) were 11 to 38% too small, and those of square-planar gold(III) up to 1.9 mm/s off, most of all where the measured one is near zero."}, "notes": ["Spin–orbit coupling is left out, which can move the gradients at and beside Au. In our tests it moved some heavy elements' by next to nothing, and Bi's in Bi₂Se₃ by over half.", "The line was fitted to shifts from −1.47 to +2.45 mm/s, so one outside that range may be further off."], "values": {"sites": {"Au": {"isomer_shift_mm_per_s": null, "quadrupole_splitting_mm_per_s": -0.01, "Vzz_1e21_V_per_m2": -0.066, "asymmetry": 0, "Vzz_axis": "along c (towards a neighbouring Au)"}}}, "structure": {"cell": {"a": 8.062, "c": 7.469}, "sites": [["K", "8h", 0.2006, 0.7006, 0], ["Au", "4a", 0, 0, 0.25]], "relaxed_in": "r²SCAN", "starting_structure": "a calculated one from the Alexandria database"}, "ground_state": {"method": "r²SCAN", "program": "dft", "energy_above_hull_meV_per_atom": 37, "magnetic_order": "none"}, "notes_on_the_results": {"notes": ["The parameters are for atoms at rest. Velocities are for the γ ray of 77.3 keV. The splitting has the sign of eQVzz, for the ground level's tabulated quadrupole moment Q of +547 mb (Stone, IAEA, INDC(NDS)-0833, 2021).", "At Au the isomer shift comes out as +7.27 mm/s.", "By Löwdin's projections in the DFT code, Au's d orbitals hold 9.94 electrons, and dxy + dx²−y² − (dxz + dyz)/2 − dz² is 0.00, with z along the axis of Vzz. These counts move charge from anions to cations, so they compare only between sites with like neighbours, and to about 0.03 electron. A positive imbalance makes Vzz more positive, but uneven p orbitals, which aren't counted, often outweigh it.", "The isomer shift is against a source in Pt, from the density at the nucleus by a straight line that is fitted to the measured shifts of 12 sites. It misses those by nearly a fifth of their range, so the shift isn't given as a value.", "The remaining notes are on the crystal's structure and ground state.", "Another structure of this formula, one from Alexandria in space group C2/m, lies 23 meV per atom below the crystal."]}, "run_times": {"this_property": ["r²SCAN single point with electric field gradients (6 atoms, 12×12×12 k-mesh): 44 s on 4 vCPUs (Intel Xeon).", "r²SCAN single point with electric field gradients on a coarser k-mesh as a check (6 atoms, 768 k-points): 23 s on 4 vCPUs (Intel Xeon).", "r²SCAN single point (6 atoms, 360 k-points): 7 s on 4 vCPUs (AMD EPYC).", "Together these used 4.9 vCPU-minutes."]}}